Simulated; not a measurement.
{"formula": "Zn2GeSiN4", "space_group": "P2_1", "property": "point defect", "of": {"defect": "N vacancy", "site": ["N", "2a", 0.4361, 0.8653, 0.3879]}, "method": {"name": "r²SCAN supercell at one k-point, searched from several starting structures in PBEsol, corrected for its size, and set against HSE06's band edges", "program": "VASP 6.6.1, with our DFT code for the band edges and the permittivity, and pydefect 0.10.1 for the correction", "known_error": "Seven anion vacancies' levels were 0.6 eV from measured ones on average; formation energies were 0.5 eV off for Schottky and Frenkel pairs, nearly all in halides, and a like calculation of neutral oxygen vacancies was 0.8 eV off."}, "notes": ["The remaining notes are on the crystal's structure and ground state.", "The gap in r²SCAN is typically 20 to 30% too narrow, by our tests."], "caution": "Some of these results are doubtful; see the notes after them.", "structure": {"cell": {"a": 5.343, "b": 5.098, "c": 6.342, "beta": 90.25}, "sites": [["Zn", "2a", 0.0787, 0, 0.3721], ["Zn", "2a", 0.4106, 0.5009, 0.8788], ["Ge", "2a", 0.4245, 0.503, 0.3704], ["Si", "2a", 0.0742, -0.0011, 0.8786], ["N", "2a", 0.0573, 0.3423, 0.9035], ["N", "2a", 0.091, 0.4007, 0.3482], ["N", "2a", 0.3864, 0.8991, 0.8603], ["N", "2a", 0.4361, 0.8653, 0.3879]], "relaxed_in": "r²SCAN", "starting_structure": "a calculated one from the Materials Project"}, "values": {"host_band_gap_eV": 4.16, "stable_charges": [3, 1, 0, -1], "further_charges_may_be_stable": true, "transition_levels": [{"charges": "+3/+1", "above_valence_band_eV": 0.27, "below_conduction_band_eV": 3.89}, {"charges": "+1/0", "above_valence_band_eV": 2.82, "below_conduction_band_eV": 1.34}, {"charges": "0/-1", "above_valence_band_eV": 3.33, "below_conduction_band_eV": 0.83}], "formation_energy_with_fermi_level_at_valence_band_top_eV": {"+3": -0.94, "+1": -0.41, "0": 2.41, "-1": 5.74, "-2": 10.45}, "formation_energy_with_fermi_level_in_mid_gap_eV": 1.67, "growth_for_these_energies": {"chemical_potentials_from_elements_at_0_K_eV": {"N": -0.67}, "in_equilibrium_with": ["the phases into which the crystal would decompose, in its place", "elemental Ge", "elemental Zn", "solid ZnGeN₂ from the Materials Project"]}, "unpaired_electrons": {"+3": 0, "+1": 0, "0": 1, "-1": 0}, "capture_of_a_carrier": {"charge_before": 0, "captures": "hole", "zero_phonon_line_eV": 2.82, "relaxation_energy_eV": 0.59, "mean_phonon_energy_meV": 56, "huang_rhys_factor": 10.6, "classical_barrier_to_nonradiative_capture_eV": 2.08, "emission_peak_if_radiative_eV": 2.22, "emission_width_at_300_K_eV": 0.48}}, "ground_state": {"method": "r²SCAN", "program": "our DFT code", "energy_above_hull_meV_per_atom": 6, "magnetic_order": "none"}, "notes_on_the_results": {"notes": ["Charges from +3 to −3 were calculated, in a supercell of 64 atoms whose images lie 9.7 Å apart. There, at one mean-value k-point, away from Γ, VASP relaxed 21 defect structures with PBEsol, and then, with r²SCAN, the best at each charge that the defect held. A relaxation stops, often at its first step in the second functional, once it is predicted to gain under 4 meV more in the first or 8 meV in the second, and that gain is counted. One that runs out of steps may have up to 50 meV left. The size correction (after Kumagai and Oba) uses a static permittivity of 9.3 to 10.1 by axis. Of three sites it is on the one that is lowest at a charge of +3, by 0.06 and 0.51 eV in PBEsol. Its other charges were started only there, and on another site its levels may differ. Of the four sites that N has, only three were calculated.", "Aligned by the mean electrostatic potential, HSE06's valence-band top lies 0.68 eV below r²SCAN's, and its conduction-band bottom 0.26 eV above r²SCAN's, whose gap is 3.22 eV with the supercell's settings. Unless it is said below, a deep level stays put while those edges move, so its depth changes by that edge's shift.", "The level (+3/+1) takes more than one electron at once, but there the charge +2 lies 0.02 eV higher, so near that a negative U isn't shown.", "At a charge of +3, its 2 nearest Ge (at first 1.85 Å away) move about 0.35 Å outwards, and its 2 nearest Zn (at first 2.01 to 2.03 Å away) move about 0.3 Å outwards. At a charge of +1, its 2 nearest Ge (at first 1.85 Å away) move about 0.1 Å inwards, and its 2 nearest Zn (at first 2.01 to 2.03 Å away) move about 0.15 Å outwards. At a charge of 0, with one unpaired electron and 50% of the atoms' spin on two Ge, its 2 nearest Ge (at first 1.85 Å away) move about 0.1 Å inwards, and its 2 nearest Zn (at first 2.01 to 2.03 Å away) move by under 0.05 Å on average. At a charge of −1, its 2 nearest Ge (at first 1.85 Å away) move about 0.1 Å inwards, and its 2 nearest Zn (at first 2.01 to 2.03 Å away) move about 0.15 Å inwards.", "By these energies the crystal can't form from N₂ at 1000 K and 1 bar (−1.03 eV for N), so, of the growths that its competing phases allow, the one that needs the least of that gas is taken, whether or not it is the best. These energies put the crystal 6 meV per atom above its competing phases of other formulas, which is within the functional's error, so it is taken as level with them, which narrows the chemical potentials' range or fixes them.", "At a charge of 0 the defect can capture a hole from the valence-band top, which frees 2.82 eV. The atoms then move, by 2.9 amu^½ Å in mass-weighted distance, and give 0.59 eV to phonons, so the emission peaks at 2.22 eV. Of that relaxation, 0.19 eV is the correction for the cell's size, mostly for the ions' polarisation beyond it. The motion and its forces are only those within the cell. By the forces that set off that motion, the phonons' mean energy is 56 meV, and so the Huang–Rhys factor is 11. That makes the band 0.43 eV wide at half its height in the cold, and 0.48 eV at 300 K. The two states' parabolas cross 2.1 eV up, which is the classical barrier to capture without light. Any error in HSE06's gap passes into these energies. Stiff modes rule the phonons' mean energy, so the Huang–Rhys factor is a lower bound. In our tests in GaN, this method's emission peaks were 0.15 to 0.9 eV too low.", "That near the valence-band top, and at so high a charge, (+3/+1) may not lie in the gap at all, given the error of the correction for the cell's size.", "These numbers aren't settled, and are only for information. With the Fermi level at the valence-band top, the formation energy came out at −0.66 eV at a charge of +2.", "With the Fermi level at the valence-band top, the formation energy is 15.35 eV at a charge of −3. By these runs that charge is never stable, and in a larger cell the defect may not keep it.", "With the Fermi level less than 0.41 eV above the valence-band top its energy is below zero, so it would form until it had pushed the Fermi level back.", "The level (+3/+1) lies inside r²SCAN's own valence band, and would leave the gap if it moved with that edge to HSE06's. HSE06 often makes so wide a gap too narrow, by a few tenths of an eV or, in the widest, by over 2 eV, so levels may lie further from one edge or both than is given, and one just inside the true gap may be missed. The edges' error also passes into the formation energies of charged states, and of those with a shallow or localised carrier."]}, "run_times": {"this_property": ["Our DFT code, r²SCAN single point (16 atoms, 54 k-points): 17 s on 4 vCPUs (Intel Xeon Platinum 8259CL).", "Our DFT code, HSE06 single point with band energies (16 atoms, 36 k-points, bands at 3 k-points): 67 s on 16 vCPUs (Intel Xeon).", "Our DFT code, r²SCAN single point with band energies (16 atoms, 108 k-points, bands at 4 k-points): 25 s on 4 vCPUs (Intel Xeon 6975P-C).", "Our DFT code, r²SCAN DFPT Γ-point phonons, permittivity and Born charges with their ground state (16 atoms, 54 k-points, further k-points of its own for the field's response): 1.7 min on 4 vCPUs (Intel Xeon 6975P-C).", "pydefect, finite-size charge corrections, 26 runs: 2 s each on 4 vCPUs (Intel Xeon), summing to 52 s.", "Its runs, timed or not, include those on the perfect crystal, and any on an element, but not those behind its hull of competing phases."]}}